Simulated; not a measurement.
{"formula": "Ca3Rh2H", "space_group": "C2/c", "property": "optical response and colour of a metal", "method": {"name": "r²SCAN", "program": "dft", "known_error": "In our tests on 21 metals, its reflectance near 633 nm missed the measured one by 4 percentage points in the median, but by 19 to 28 in copper, TiN and AuAl₂, and in an earlier test by 38 in VN."}, "notes": ["The spectrum is that of independent particles, without local fields or spin–orbit coupling. The free electrons' damping isn't calculated, but taken as 0.1 eV. The transitions between bands are smeared by 0.1 eV, and their lifetimes, which would smooth peaks and dips, are left out.", "A reflectance is a flat surface's at normal incidence, and the colour is that of its mirror reflection in daylight. They and ε are means over polarisations. The film is free-standing and has that mean ε, and the sunlight is AM1.5G. The sphere is far smaller than the wavelength, and a value for a range is a mean over photon energy.", "The lowest plasmon is taken as the first energy at which ε₁ rises through zero with an ε₂ under 2, or under 5 if that zero is sharp. The strongest peak of energy loss can lie far higher. Over 8 eV ε₁ often grazes zero, so the plasmon can be many eV wide, and another zero could have counted. Its energy hasn't been tested against measurement."], "values": {"unscreened_plasma_energy_of_free_electrons_eV": 2.43, "least_unscreened_plasma_energy_over_polarisations_eV": 1.71, "polarisation_of_plasmon_and_onset": "in the direction in which the crystal conducts best", "lowest_plasmon_eV": 9.11, "interband_onset_eV": null, "reflectance_percent": {"450 nm": 47, "550 nm": 47, "633 nm": 46, "650 nm": 46}, "permittivity_at_633_nm": {"ε1": 5.2, "ε2": 16}, "interband_ε2": {"0.5 eV": 19, "0.75 eV": 17, "1 eV": 17, "1.25 eV": 14, "1.5 eV": 17, "2 eV": 16, "3 eV": 12, "5 eV": 4.5}, "colour_CIELAB": {"L*": 74, "a*": -1, "b*": -1, "C*": 1}, "sunlight_absorbed_by_an_opaque_piece_percent": 53, "daylight_through_a_10_nm_film_percent": 27, "width_of_hyperbolic_range_eV": 0.0, "absorption_of_a_small_sphere_in_water_um2_per_um3": {"400 to 700 nm": 16, "700 to 1350 nm": 5.6}, "mean_interband_ε2_from_800_to_2500_nm": 16}, "structure": {"cell": {"a": 8.955, "b": 7.855, "c": 6.99, "beta": 103.92}, "sites": [["Ca", "4e", 0, 0.1009, 0.25], ["Ca", "8f", 0.1671, 0.4334, 0.9659], ["Rh", "8f", 0.1496, 0.2334, 0.6202], ["H", "4e", 0, 0.7842, 0.25]], "relaxed_in": "r²SCAN", "starting_structure": "a calculated one from the Alexandria database"}, "ground_state": {"method": "r²SCAN", "program": "dft", "energy_above_hull_meV_per_atom": 1, "magnetic_order": "none"}, "notes_on_the_results": {"notes": ["The free electrons' plasma energy is 2.43 eV (3.1 perpendicular to the bc plane, 2.3 along b and 1.7 along c). The plasmon is given for light polarised in the direction in which the crystal conducts best. That polarisation's ε₁ first rises through zero at 0.78 eV, but with an ε₂ of 13 that is too damped to count as a plasmon. The lowest zero that is sharp, or has little loss, is the plasmon at 9.11 eV.", "Up to 8 eV, the mean ε₂ of the transitions between bands has a local peak of 19 at 1.7 eV. For light polarised in the direction in which the crystal conducts best, the ε₂ of the transitions between bands is already over 1 at 0.3 eV, the lowest energy that is looked at, so no onset is given. A clear window, in which it stays under 1 just above the plasmon, is looked for only where the plasmon lies under 5 eV.", "The absorption of a small sphere of it in water has no strong, clear peak between 0.5 and 5 eV, but rises to 108 μm² per μm³ by 5 eV. The sphere's plasmon needs ε₁ near −3.5 and a small ε₂.", "From 2.33 eV to 3.49 eV, ε₁ is negative for one polarisation and positive for another, and that is the widest of several such stretches. But to count as hyperbolic it has to be larger in size than ε₂ in both, and no such range is 0.05 eV wide. Within that stretch it comes nearest at 2.58 eV, where ε is −3.8 + 19i at 34° from a and 2.7 + 13i at 48° from c."]}, "run_times": {"this_property": ["r²SCAN single point with independent-particle optics (12 atoms, 240 k-points, 120-point k-mesh for the optics, 185 bands, k·p interpolation between the k-points): 51 s on 16 vCPUs (Intel Xeon)."]}}